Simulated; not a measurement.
{"formula": "CsKPdBr4", "space_group": "Pmmm", "property": "effective masses", "method": {"name": "r²SCAN+rVV10 without spin–orbit coupling or phonons, as the bare bands' conductivity masses, averaged over each edge's carriers at 300 K", "program": "The DFT code and BoltzTraP2 26.3.1"}, "notes": ["A carrier's mass is the harmonic mean over directions.", "The distance to the next band is the least at one k-point, among the states within 0.1 eV of the edge.", "Coordinates of k are in the reciprocal axes of the conventional cell.", "The remaining notes are on the crystal's structure and ground state.", "In our tests on compounds of Rh, Ir, Pd, Pt or Au with oxygen or a halogen, the gap in r²SCAN+rVV10 was typically 30 to 50% narrower than HSE06's, which may itself be too wide."], "caution": "Some of these results are doubtful; see the notes after them.", "values": {"electron_mass_mₑ": 0.98, "electron_masses_by_direction_mₑ": {"along b": 0.54, "along c": 0.88, "along a": 11}, "electron_density_of_states_mass_mₑ": 1.6, "effective_density_of_conduction_states_at_300_K_per_cm3": 5e+19, "conduction_bottom_at": "zone-boundary point k = (0, 0.5, 0.5)", "distance_to_the_next_conduction_band_eV": 3.91, "hole_mass_mₑ": 4.7, "hole_masses_by_direction_mₑ": {"along a": 2.4, "along b": 6.0, "along c": 20}, "hole_density_of_states_mass_mₑ": 4.7, "effective_density_of_valence_states_at_300_K_per_cm3": 2.6e+20, "valence_top_at": "zone-boundary point k = (0, 0.5, 0.5)", "distance_to_the_next_valence_band_eV": 0.01}, "structure": {"cell": {"a": 4.421, "b": 7.337, "c": 7.926}, "sites": [["Cs", "1a", 0, 0, 0], ["K", "1g", 0, 0.5, 0.5], ["Pd", "1d", 0.5, 0, 0.5], ["Br", "4v", 0.5, 0.2399, 0.2835]], "relaxed_in": "r²SCAN+rVV10", "starting_structure": "a calculated one from the Open Quantum Materials Database"}, "ground_state": {"method": "r²SCAN+rVV10", "program": "dft", "energy_above_hull_meV_per_atom": 26, "magnetic_order": "none"}, "notes_on_the_results": {"notes": ["The gap of these bands, 1.47 eV, is well under HSE06's with spin–orbit coupling, 2.54, so their edges may be other states than the real ones, or have other shapes."], "on_the_method": {"known_error": "We have no test on bands as narrow as its holes', whose masses depend strongly on the functional, and whose real carriers often hop as small polarons."}}, "run_times": {"this_property": ["r²SCAN+rVV10 single point with band energies (7 atoms, 45 k-points, bands at 52 k-points): 9 s on 4 vCPUs (Intel Xeon).", "r²SCAN+rVV10 single point with band energies, 4 runs (7 atoms, 45 k-points): from 7 s to 26 s (both of those: bands at 320 k-points) on 16 vCPUs, summing to 53 s.", "BoltzTraP2, band interpolation and Boltzmann transport (7 atoms, 5 bands, 527 irreducible k-points): 4 s on 4 vCPUs (AMD EPYC).", "Together these used 15 vCPU-minutes."]}}